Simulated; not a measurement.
{"formula": "Sr4N2Se", "space_group": "Cmcm", "property": "lattice thermal conductivity", "of": {"temperature_K": 300}, "method": {"name": "the phonons' Boltzmann equation with three-phonon, four-phonon and isotope scattering, and wave-like tunnelling between branches, on forces from r²SCAN", "program": "The DFT code, phono3py 4.13 and FourPhonon 1.3, with our own scripts for the force constants", "known_error": "In our test of r²SCAN near 300 K on 7 crystals with such strongly damped phonons, it was typically a factor of 1.4 from the measured value, and mostly too low."}, "notes": ["The crystal is taken as perfectly ordered, and any mixing of its elements on one kind of site, as in a solid solution, would usually lower the conductivity, and greatly if their masses differ widely.", "The conductivity is a mean over directions, for the perfect lattice as it is at 0 K, whether or not that survives to this temperature.", "The force constants were fitted to the forces in 100 randomly displaced supercells, with Born charges found by perturbation theory with r²SCAN.", "The strongest bonds set the cubic forces' share, which says little of a loosely held atom.", "The carriers' medians are weighted by the heat that each mode carries, and that of the free path needn't be the product of the other two. These medians follow whichever modes still carry the heat, so more scattering can raise them.", "The carriers' speed along a direction is only its part that way, and the figures that name no direction are of the mean.", "Branches are counted from the lowest at each wavevector.", "The phonons' mesh has 650 wavevectors, and a listed mode's share of the heat is that of all its equivalent wavevectors together. The modes nearest Γ also stand for the longer waves that the mesh misses, so their shares, and those of the lowest frequencies, depend on the mesh. The four-phonon rates are sampled at random, so the lifetime and share of a mode that is scattered mostly that way can be far off.", "Tunnelling between branches is in the conductivity, and is left out of the shares of the heat and of the medians.", "An element's sites are numbered in the order in which the structure lists them.", "Wavevectors q are in the reciprocal axes of the conventional cell. After ≡ comes the shortest equivalent one."], "caution": "Some of these results are doubtful; see the notes after them.", "values": {"conductivity_W_per_m_K": 1.3, "conductivity_by_axis_W_per_m_K": {"a": 1.8, "b": 0.9, "c": 1.3}, "isotopically_pure_conductivity_W_per_m_K": 1.3, "conductivity_in_100_nm_grains_W_per_m_K": 1.2, "conductivity_by_axis_within_one_100_nm_grain_W_per_m_K": {"a": 1.7, "b": 0.8, "c": 1.1}, "frequency_below_which_heat_is_carried_in_100_nm_grains_cm-1": {"50%": 68, "90%": 229}, "percent_of_heat_by_the_lowest_three_branches_in_100_nm_grains": 39, "lattice_thermal_diffusivity_mm2_per_s": 0.84, "isochoric_heat_capacity_MJ_per_m3_K": 1.6, "heat_carriers": {"median_free_path_nm": 3.9, "median_speed_km_per_s": 2.2, "median_lifetime_ps": 2.3, "percent_of_heat_capacity_that_carries_half_the_heat": 2.9}, "heat_carriers_along_the_best_direction": {"median_speed_km_per_s": 1.7, "median_lifetime_ps": 1.7, "percent_of_heat_capacity_that_carries_half_the_heat": 4.4}, "heat_carriers_along_the_worst_direction": {"median_speed_km_per_s": 1.5, "median_lifetime_ps": 3.7, "percent_of_heat_capacity_that_carries_half_the_heat": 0.41}, "frequency_below_which_heat_is_carried_cm-1": {"50%": 58, "90%": 220}, "percent_of_heat_by_frequency_cm-1": {"0 to 50": 44, "50 to 100": 28, "100 to 150": 11, "150 to 200": 6, "200 to 250": 4, "250 to 300": 3, "over 300": 4}, "percent_of_heat_by_branch": {"1": 12, "2": 17, "3": 17, "4": 4, "5": 2, "6": 2, "7 to 42": 45}, "modes_that_carry_the_most_heat": [{"branch": 3, "at": "q = (0, 0, 1/5)", "equivalent_wavevectors": 2, "frequency_cm-1": 23, "speed_km_per_s": 4.4, "lifetime_ps": 36, "percent_of_heat": 4.5}, {"branch": 3, "at": "q = (0, 1/5, 1/5)", "equivalent_wavevectors": 4, "frequency_cm-1": 33, "speed_km_per_s": 4.4, "lifetime_ps": 10, "percent_of_heat": 2.4}, {"branch": 1, "at": "q = (0, 0, 1/5)", "equivalent_wavevectors": 2, "frequency_cm-1": 12, "speed_km_per_s": 2.3, "lifetime_ps": 56, "percent_of_heat": 1.9}, {"branch": 3, "at": "q = (1/13, 0, 1/5)", "equivalent_wavevectors": 4, "frequency_cm-1": 37, "speed_km_per_s": 4.4, "lifetime_ps": 7.7, "percent_of_heat": 1.9}, {"branch": 2, "at": "q = (1/13, 1/5, 0)", "equivalent_wavevectors": 4, "frequency_cm-1": 23, "speed_km_per_s": 2.7, "lifetime_ps": 20, "percent_of_heat": 1.9}, {"branch": 3, "at": "q = (0, 1/5, 0)", "equivalent_wavevectors": 2, "frequency_cm-1": 23, "speed_km_per_s": 4.4, "lifetime_ps": 14, "percent_of_heat": 1.7}, {"branch": 2, "at": "q = (0, 1/5, 1/5)", "equivalent_wavevectors": 4, "frequency_cm-1": 17, "speed_km_per_s": 2.2, "lifetime_ps": 30, "percent_of_heat": 1.6}, {"branch": 2, "at": "q = (1/13, 1/5, 1/5)", "equivalent_wavevectors": 8, "frequency_cm-1": 27, "speed_km_per_s": 2.6, "lifetime_ps": 10, "percent_of_heat": 1.6}], "heat_capacity_weighted_anharmonic_linewidth_percent_of_frequency": 6.2, "that_linewidth_without_four_phonon_scattering_percent": 4.0, "cubic_forces_at_classical_thermal_displacements_percent_of_harmonic": 18, "four_phonon_percent_of_heat_carrying_phonons_scattering": 23, "tunnelling_percent_of_conductivity": 24}, "structure": {"cell": {"a": 3.987, "b": 13.074, "c": 12.946}, "sites": [["Sr", "4a", 0, 0, 0], ["Sr", "4c", 0, 0.4362, 0.25], ["Sr", "8f", 0, 0.2652, 0.6028], ["N", "8f", 0, 0.3616, 0.0676], ["Se", "4c", 0, 0.1082, 0.25]], "relaxed_in": "r²SCAN", "starting_structure": "a calculated one from the Alexandria database"}, "ground_state": {"method": "r²SCAN", "program": "dft", "energy_above_hull_meV_per_atom": 29, "magnetic_order": "none"}, "notes_on_the_results": {"notes": ["The conductivity would be 37% higher without four-phonon scattering, and 3% lower in the relaxation-time approximation.", "Our own correction for the longest sound waves, which phono3py's mesh samples poorly, gives 8% of the conductivity.", "The grains' walls are taken to scatter every phonon. The conductivity in grains includes 0.32 W/(m K) of tunnelling, which was calculated again with the walls' scattering added to the modes' widths. The values by axis within one grain include tunnelling.", "Tunnelling isn't calculated again for the mean values without four-phonon scattering and with one isotope of each element, but is held at 0.31 W/(m K).", "By the fitted force constants, the lowest optical mode at Γ is 40 cm⁻¹, moving the atoms mostly along a, with 87% of its kinetic energy on Sr (67% on Sr1 and 19% on Sr3) and 12% on N; and the lowest mode of the waves that double the cell, at the zone-boundary point q = (1, 0, 0) ≡ (0, 1, 0), is 17 cm⁻¹, moving the atoms mostly along a, with 89% of its kinetic energy on Sr (74% on Sr1 and 12% on Sr2). Under 40 cm⁻¹ the fit can be off by tens of cm⁻¹, and can hide a weak instability. A mode can be low because its atoms are heavy, so these shares needn't show which atom is held most loosely.", "At 300 K its phonons are strongly damped. Heat then also shifts their frequencies, which is left out, and can change the value by a third or more.", "A separate calculation of its harmonic spectrum, by frozen waves, found no imaginary mode at its own wavevectors.", "The remaining notes are on the crystal's structure and ground state.", "At its size, the gap in r²SCAN is typically 20 to 40% too narrow, by our tests, and can be under half the real one."]}, "run_times": {"this_property": ["Drawing of randomly displaced supercells: 1 s on 4 vCPUs (AMD EPYC).", "r²SCAN single point, 104 runs: from 10 s (42 atoms, 2×2×2 k-mesh) to 57 s (70 atoms, 16 k-points) on 16 vCPUs (AMD EPYC), summing to 34 min.", "r²SCAN DFPT permittivity and Born charges with their ground state (14 atoms, 80 k-points, further k-points of its own for the field's response): 95 s on 16 vCPUs (AMD EPYC).", "phono3py and FourPhonon, phonon Boltzmann transport with three-phonon scattering and randomly sampled four-phonon processes, after a fit of force constants to given forces (14 atoms, 650 three-phonon q-points): 6.6 min on 16 vCPUs (AMD EPYC).", "Together these used 11 vCPU-hours."]}}